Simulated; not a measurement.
{"formula": "CsPbCoCl5", "space_group": "C2/c", "property": "band gap", "method": {"name": "HSE06, without phonons or spin–orbit coupling, but for the values that name the coupling", "program": "dft", "known_error": "In our tests on 44 magnetic insulators of 3d metals, HSE06 missed the measured gap, mostly an edge of absorption, by 0.7 eV on average, and was usually too wide."}, "notes": ["Excitations within a partly filled d shell can absorb light far below this gap.", "That is with the moments along c, and is only an estimate, since a magnet's band edges may be other states in the two methods.", "Coordinates of k are in the reciprocal axes of the conventional cell.", "The remaining notes are on the crystal's structure and ground state.", "r²SCAN+U+rVV10 can choose the wrong magnetic order, or give one to a crystal that really has none."], "values": {"band_gap_eV": 3.99, "gap_type": "direct", "valence_top_at": "zone-boundary point k = (0, 1, 0)", "conduction_bottom_at": "zone-boundary point k = (0, 1, 0)", "least_direct_gap_eV": 3.99, "band_gap_with_spin_orbit_eV": 3.82, "sizes_of_the_largest_moments_within_atomic_spheres_μB": {"Co": 2.61}}, "structure": {"cell": {"a": 9.234, "b": 12.662, "c": 9.849, "beta": 114.88}, "sites": [["Cs", "4e", 0, 0.3578, 0.25], ["Pb", "4a", 0, 0, 0], ["Co", "4e", 0, 0.6895, 0.25], ["Cl", "4e", 0, 0.0979, 0.25], ["Cl", "8f", 0.1113, 0.2109, 0.6258], ["Cl", "8f", 0.1791, 0.414, 0.9371]], "relaxed_in": "r²SCAN+U+rVV10 (U = 2.3 eV on Co)", "starting_structure": "a calculated one from the Alexandria database"}, "ground_state": {"method": "r²SCAN+U+rVV10", "program": "dft", "energy_above_hull_meV_per_atom": 84, "band_gap_eV": 3.14, "band_gap_with_spin_orbit_eV": 2.96, "magnetic_order": "antiferromagnetic"}, "notes_on_the_results": {"notes": ["The gap with spin–orbit coupling is HSE06's, less the 0.17 eV that the coupling takes from the gap in r²SCAN+U+rVV10 on this structure."]}, "run_times": {"this_property": ["HSE06 single point with band energies (16 atoms, 18 k-points, bands at 4 k-points, spin-polarised): 98 s on 16 vCPUs (Intel Xeon)."]}}